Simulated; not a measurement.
{"material": "amorphous Y₂O₃", "defect": "F in place of O", "method": "These results are calculated by density functional theory, in the hybrid HSE06 unless a key names another functional. The film is modelled by 6 periodic cells, with no surface, which were chosen from 12 for a low energy and a wide gap. First the learned potential PET-MAD-S 1.6 quenched them from the melt at about 600 K/ps, with springs to keep hot anions from pairing. r²SCAN then aged each by keeping whichever of over 100 local disturbances lowered it, and r²SCAN+rVV10 relaxed it to zero stress. Plain r²SCAN then relaxed its atoms once more. Each site is a random O atom of a cell. The film only relaxes about the defect, and isn't melted or annealed with it, so an impurity that was there during growth may be bonded otherwise. Our plane-wave PAW DFT code relaxed each charge at fixed volume and spin, first in r²SCAN (500 eV) from distorted starts and from the neighbouring charges' structures, and then in HSE06 (450 eV) from the best of those, at the k-point (¼, ¼, ¼), with Γ too for the band edges. Spin–orbit coupling and zero-point motion are left out. Charged cells have Kumagai and Oba's correction, and vertical levels that of Gake et al., both in our own code, with the film's dielectric constants from perturbation theory in r²SCAN, at Γ in one to three of its cells.", "known_error": "In our tests, mostly on vacancies, H and main-group guests in oxides and nitrides, a site's thermodynamic level in HSE06 moved by 0.05 eV in VASP at the same structures (root mean square), by 0.2 in a cell four times as large, and by 0.2 with 60% more starts, which moved a mean of six sites by 0.1. Most hardly moved, and a few by 1 eV or more. Those starts moved HSE06's vertical levels by 0.4 eV, and formation energies in both HSE06 and r²SCAN by 0.2, apart from two sites in Si₃N₄. Where we compared them, HSE06's gaps of such cells lay from about 1.5 eV under measured ones (SiO₂ and AlN) to about 1 over (Nb₂O₅), so whether a level near an edge is in a real film's gap isn't settled.", "check_against_measurements": "In HSE06, eleven vertical levels in amorphous oxides were 0.9 eV from measured absorption, photoemission and detrapping energies (root mean square), which misses our bar of 0.6, though an absorption also has the attraction that these leave out. The error in a change was 1.2 eV, against 2.1 for predicting none. HSE06's thermodynamic levels in two silicate glasses failed against redox potentials in melts: under 80% of pairs were in order, and changes were worse than predicting none. A melt compensates each charge and these cells don't, and the errors follow the defect's charge, by about 1 eV for each unit.", "warnings": [], "definitions": "A level is the Fermi level at which two relaxed charges are equal in energy, whatever barrier lies between them. A vertical level keeps the atoms of its first charge, and has no attraction between electron and hole. Each method's edges are its own highest filled and lowest empty levels of the same cell with nothing added. They can be tail states, and they and the film's own traps can lie on the miscoordinated atoms that a fast quench leaves. U is the level at which a charge gains an electron less that at which it loses one. It is given only at sites where every carrier is on or beside the defect, so its mean needn't be the difference of the mean levels. A carrier counts as spread if under about half of it lies in a sphere of 15 atoms' volume. So small a cell can't hold a shallow, hydrogen-like state. A state with no unpaired electron is spin-restricted. Each method has its own state of each charge, which is the lowest that it found, except that one with a spread carrier has to be 0.7 eV lower to count, and one with a carrier trapped elsewhere 0.5 eV. Charges that weren't tried can be lower, as the film itself can trap further carriers. A bond is any contact within 0.45 Å of the covalent radii's sum that no third atom bridges at over 80°. Formation energies have the Fermi level at the method's own valence edge, and exchange atoms with F₂ molecules and O₂ molecules. They leave out what the glass itself gained, where undoing the defect shows a gain.", "charges_tried": ["+1", "0", "−1"], "sites": 6, "levels": [{"charges": "+1/0", "above_valence_edge_in_hse06_ev": {"mean": 4.58, "standard_deviation": 0.15, "sites": 6}, "below_conduction_edge_in_hse06_ev": {"mean": 0.62, "standard_deviation": 0.2, "sites": 6}, "above_valence_edge_by_site_in_hse06_ev": [4.44, 4.55, 4.79, 4.74, 4.5, 4.46], "above_valence_edge_where_all_carriers_are_on_or_beside_the_defect_in_hse06_ev": {"mean": 4.46, "sites": 1}, "above_valence_edge_in_r2scan_ev": {"mean": 3.76, "standard_deviation": 0.17, "sites": 6}, "notes_on_hse06": ["At 5 of the 6 sites a carrier lies mainly on the film's atoms beyond the defect's first neighbours at charge 0, in a trap that the film has anyway or that the defect made.", "At 1 of the 6 sites the spin changes on the atoms beside the F, and hardly on the F itself."]}, {"charges": "0/−1", "above_valence_edge_in_hse06_ev": {"mean": 4.7, "standard_deviation": 0.21, "sites": 6}, "below_conduction_edge_in_hse06_ev": {"mean": 0.5, "standard_deviation": 0.19, "sites": 6}, "above_valence_edge_by_site_in_hse06_ev": [4.78, 4.51, 5.04, 4.75, 4.67, 4.45], "above_valence_edge_where_all_carriers_are_on_or_beside_the_defect_in_hse06_ev": {"mean": 4.45, "sites": 1}, "above_valence_edge_in_r2scan_ev": {"mean": 3.92, "standard_deviation": 0.21, "sites": 6}, "notes_on_hse06": ["At 5 of the 6 sites a carrier lies mainly on the film's atoms beyond the defect's first neighbours at charge 0 and −1, in a trap that the film has anyway or that the defect made.", "At 1 of the 6 sites the spin changes on the atoms beside the F, and hardly on the F itself."]}, {"charges": "+1/−1", "above_valence_edge_in_hse06_ev": {"mean": 4.64, "standard_deviation": 0.16, "sites": 6}, "below_conduction_edge_in_hse06_ev": {"mean": 0.56, "standard_deviation": 0.18, "sites": 6}, "above_valence_edge_by_site_in_hse06_ev": [4.61, 4.53, 4.91, 4.75, 4.59, 4.46], "above_valence_edge_where_all_carriers_are_on_or_beside_the_defect_in_hse06_ev": {"mean": 4.46, "sites": 1}, "above_valence_edge_in_r2scan_ev": {"mean": 3.84, "standard_deviation": 0.17, "sites": 6}, "notes_on_hse06": ["At 5 of the 6 sites a carrier lies mainly on the film's atoms beyond the defect's first neighbours at charge −1, in a trap that the film has anyway or that the defect made."]}], "vertical_levels": [{"from_charge": "0", "to_charge": "+1", "above_valence_edge_in_hse06_ev": {"mean": 2.97, "sites": 1}, "below_conduction_edge_in_hse06_ev": {"mean": 2.14, "sites": 1}, "above_valence_edge_by_site_in_hse06_ev": [null, null, null, null, null, 2.97], "notes_on_hse06": ["At 5 of the 6 sites there is no value, as a carrier lay away from the defect, the orbital nearest the gap wasn't the defect's, the changed state wasn't found on it, or a calculation failed. The mean leaves such sites out."]}, {"from_charge": "−1", "to_charge": "0", "above_valence_edge_in_hse06_ev": {"mean": 3.36, "sites": 1}, "below_conduction_edge_in_hse06_ev": {"mean": 1.74, "sites": 1}, "above_valence_edge_by_site_in_hse06_ev": [null, null, null, null, null, 3.36], "notes_on_hse06": ["At 5 of the 6 sites there is no value, as a carrier lay away from the defect, the orbital nearest the gap wasn't the defect's, the changed state wasn't found on it, or a calculation failed. The mean leaves such sites out."]}], "u_by_charge_in_hse06_ev": {"0": {"mean": -0.01, "sites": 1}}, "states_in_hse06": [{"charge": "+1", "sites_where_it_is_the_lowest_of_the_charges_tried_somewhere_in_the_gap": 6, "sites_by_unpaired_electrons": {"0": 6}, "bonds_of_the_added_F": {"Y": {"mean_number": 3.7, "mean_length_angstrom": 2.44}}, "formation_energy_in_hse06_ev": {"mean": -3.96, "standard_deviation": 0.34, "sites": 6}, "formation_energy_in_r2scan_ev": {"mean": -3.16, "standard_deviation": 0.34, "sites": 6}}, {"charge": "0", "sites_by_where_its_carriers_lie": {"some trapped elsewhere in the film": 5, "on or beside the defect": 1}, "sites_where_it_is_the_lowest_of_the_charges_tried_somewhere_in_the_gap": 4, "sites_by_unpaired_electrons": {"1": 6}, "sites_by_element_with_most_spin": {"Y": 6}, "the_guests_spin_and_bonds_are_of": "the 1 of these sites with no carrier elsewhere", "spin_on_the_added_F_where_the_state_has_unpaired_electrons": {"mean": 0.12, "sites": 1}, "bonds_of_the_added_F": {"Y": {"mean_number": 3.0, "mean_length_angstrom": 2.32}}, "formation_energy_in_hse06_ev": {"mean": 0.62, "standard_deviation": 0.26, "sites": 6}, "formation_energy_in_r2scan_ev": {"mean": 0.61, "standard_deviation": 0.28, "sites": 6}}, {"charge": "−1", "sites_by_where_its_carriers_lie": {"some trapped elsewhere in the film": 5, "on or beside the defect": 1}, "sites_where_it_is_the_lowest_of_the_charges_tried_somewhere_in_the_gap": 6, "sites_by_unpaired_electrons": {"0": 5, "2": 1}, "sites_by_element_with_most_spin": {"Y": 1}, "the_guests_spin_and_bonds_are_of": "the 1 of these sites with no carrier elsewhere", "bonds_of_the_added_F": {"Y": {"mean_number": 4.0, "mean_length_angstrom": 2.4}}, "formation_energy_in_hse06_ev": {"mean": 5.32, "standard_deviation": 0.17, "sites": 6}, "formation_energy_in_r2scan_ev": {"mean": 4.53, "standard_deviation": 0.2, "sites": 6}}], "film": {"cells": 6, "atoms_in_a_cell": {"O": 63, "Y": 42}, "atoms_of_all_its_cells_by_number_of_bonds_in_r2scan": {"O": {"3": 35, "4": 296, "5": 45, "6": 2}, "Y": {"5": 39, "6": 160, "7": 53}}, "density_in_r2scan_rvv10_g_per_cm3": 5.09, "static_dielectric_constant_in_r2scan": 17.94, "electronic_dielectric_constant_in_r2scan": 3.91, "gap_in_hse06_ev": 5.2, "gap_in_r2scan_ev": 4.19, "cells_found_to_trap_one_hole_stably_with_nothing_added_in_hse06": "6 of 6", "level_of_that_hole_above_valence_edge_in_hse06_ev": {"mean": 0.88, "standard_deviation": 0.12, "sites": 6}, "cells_found_to_trap_one_electron_stably_with_nothing_added_in_hse06": "6 of 6", "level_of_that_electron_above_valence_edge_in_hse06_ev": {"mean": 4.74, "standard_deviation": 0.13, "sites": 6}}, "run_times": ["a batch of r²SCAN relaxations in our DFT code, 97 runs (105 atoms): 16 to 999 s each on 16 vCPUs (AMD EPYC, Intel Xeon).", "a batch of r²SCAN single points in our DFT code, 6 runs (105 atoms): 10 to 14 s each on 16 vCPUs (AMD EPYC).", "a batch of HSE06 relaxations in our DFT code, 33 runs (2 to 105 atoms): 12 to 1,792 s each on 16 vCPUs (AMD EPYC, Intel Xeon).", "a batch of HSE06 single points in our DFT code, 7 runs (105 atoms): 34 to 300 s each on 16 vCPUs (AMD EPYC)."]}